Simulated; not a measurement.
{"material": "ErPt₂ on CdSe(0001)", "family": "metallic compounds on III–V and II–VI semiconductors", "design": {"semiconductor": "CdSe", "face": "(0001)", "contact": "ErPt2"}, "name": "ErPt₂ on CdSe(0001)", "semiconductor": "CdSe", "semiconductor_face": "(0001)", "contact": "ErPt2", "contact_structure": "relaxed from COD 1524291", "contact_space_group": "Fd-3m", "spin": "none, so any magnetic order is left out", "terminating_element": null, "segregated_element": null, "method": "Periodic cells of alternating semiconductor and contact, each with two interfaces and its own orientation of the contact, which takes the strain. The learned potential PET-MAD chose each cell's endings and arrangement. Our DFT code then relaxed all but the semiconductor's middle in r²SCAN (PAW, 480 eV). A barrier joins r²SCAN's Fermi level to the bulk's HSE06 band edges through the electrostatic potential in that middle, with spin–orbit coupling in the valence edge. It is the named face's, and the interface energy is the mean of that face's and the opposite one's. The interface energy is against the bulk semiconductor and the strained contact, whose strain energy is the learned potential's, at the chemical potentials given, which are in the middle of any range that is left free, and against the pure element for any added atoms. That with no reservoir has each cell at the potentials that favour it least, of those that the two crystals allow. A relaxation has settled once its forces are under 0.12 eV/Å and the next step promises under 0.03 eV, or once they are under 0.35 eV/Å and two steps have gained under 0.03 eV.", "check_against_measurements": {"summary": "This method failed its comparison with measurements on such contacts. Against 47 published barriers of cleanly laid contacts on III–V crystals, nearly all pure metals and two on an antimony-covered face, it was 0.30 eV off (root mean square), and 0.19 eV too low on average. The difference between two contacts on one crystal was 0.22 eV off, which is worse than the 0.17 eV of predicting none, though the difference between two semiconductors under one metal did beat that. These compounds, the ordered alloys and interface energies are unchecked. So these values are this method's, and aren't known to be a real contact's.", "properties": {}}, "known_limit": "Where our DFT code holds a lanthanide's 4f shell in the core, it uses pslibrary's PAW files with an added f projector. That projector was set by agreement with VASP, so a repeat in VASP isn't wholly independent.", "notes": ["on this polar face the barrier is rough, as the potential's slope in the semiconductor's middle is followed in a straight line to the face", "the 4f electrons of Er are held in the core, as for a trivalent atom", "every interface is clean and at 0 K; the search lets the outer 3 to 4 Å of each crystal mix, which for a reactive metal can take up most or all of the contact, as that may be only 11 Å thick", "the search is short and can miss the lowest arrangement, and the barriers have no image lowering or band bending", "the k-mesh is shifted to leave out the zone's centre, so states at a band's very edge aren't sampled; a negative barrier means that the Fermi level lies in the band, and its size is rough", "VASP supplied the band edges' small steps from the k-mesh to the true extrema, and the spin–orbit shift", "the learned potential was given Y in place of Er", "the search could add or remove outer atoms, so the element that meets the contact needn't be the one that usually ends this face", "the comparison with measurements above has no II–VI crystal; in a separate one, electron barriers on ZnS, ZnTe and CdTe were nearly 0.4 eV too low"], "caution": "Some of these results are doubtful; see the notes after them.", "electron_barrier_eV": -0.82, "hole_barrier_eV": 2.24, "hse06_band_gap_eV": 1.41, "interface_energy_J_per_m2": 0.18, "interface_energy_with_no_reservoir_J_per_m2": 0.74, "values_are": "means over the cells", "cells_without_a_result": 0, "barrier_standard_error_eV": 0.14, "barrier_standard_error_is": "from the 0.14 eV by which such a contact's cells usually scatter", "chemical_potentials_against_the_elements_eV": {"Cd": -0.76, "Se": -0.76, "Er": -1.82, "Pt": -0.91}, "cells": [{"contact_face": "(100)", "contact_strains_percent": [-0.9, -4.7], "area_angstrom2": 81.8, "formula": "Cd35Er24Pt46Se40", "electron_barrier_eV": -0.82, "hole_barrier_eV": 2.24, "interface_energy_J_per_m2": 0.18, "rough_electron_barrier_at_the_opposite_face_eV": 0.45, "depth_of_the_deepest_atom_whose_bonding_differs_from_the_bulks_angstrom": 4.2, "k_mesh": [4, 4, 1], "largest_force_eV_per_angstrom": 0.072, "relaxation_settled": true, "thickest_mixed_layer_angstrom": 2.2, "contact_atoms": 70, "contact_atoms_over_3.6_angstrom_from_the_semiconductors": 46, "structure_from_the_learned_potential": {"lattice_angstrom": [[0.0, 7.528, 0.0], [-10.865, -3.764, 0.0], [0.164, 3.109, 42.76]], "species": ["Er", "Er", "Er", "Pt", "Pt", "Pt", "Pt", "Pt", "Pt", "Er", "Pt", "Pt", "Pt", "Pt", "Pt", "Er", "Cd", "Cd", "Er", "Se", "Se", "Se", "Se", "Se", "Er", "Cd", "Cd", "Cd", "Se", "Se", "Se", "Se", "Se", "Cd", "Cd", "Cd", "Cd", "Cd", "Se", "Se", "Se", "Se", "Se", "Cd", "Cd", "Cd", "Cd", "Cd", "Se", "Se", "Se", "Se", "Se", "Cd", "Cd", "Cd", "Cd", "Cd", "Se", "Se", "Se", "Se", "Se", "Cd", "Cd", "Cd", "Cd", "Cd", "Se", "Se", "Se", "Se", "Se", "Cd", "Cd", "Cd", "Cd", "Cd", "Se", "Se", "Se", "Se", "Se", "Cd", "Cd", "Cd", "Cd", "Cd", "Er", "Se", "Se", "Se", "Se", "Se", "Er", "Er", "Er", "Er", "Pt", "Pt", "Pt", "Pt", "Pt", "Pt", "Pt", "Pt", "Pt", "Pt", "Pt", "Er", "Er", "Er", "Pt", "Pt", "Pt", "Pt", "Pt", "Pt", "Er", "Er", "Er", "Pt", "Pt", "Pt", "Pt", "Pt", "Pt", "Er", "Er", "Er", "Pt", "Pt", "Pt", "Pt", "Pt", "Pt", "Er", "Er", "Er", "Pt", "Pt", "Pt", "Pt", "Pt", "Pt"], "cartesian_positions_angstrom": [[-10.703, -2.558, -17.703], [-3.632, 5.167, -17.61], [-7.047, 1.32, -17.528], [-0.904, 5.9, -17.084], [-9.654, 0.541, -17.034], [-8.171, -1.61, -17.029], [-6.234, 4.145, -16.933], [-4.352, 2.348, -16.771], [-2.681, 0.306, -16.838], [-1.97, 2.902, -15.237], [-0.539, 0.263, -15.082], [-7.774, 0.178, -14.987], [-10.079, -1.223, -15.036], [-2.413, 5.796, -14.906], [-6.326, 2.368, -14.79], [-8.251, 4.268, -14.54], [-4.696, 4.414, -14.517], [-10.344, 1.531, -14.529], [-4.598, 0.224, -14.45], [-6.694, -1.259, -13.152], [-3.231, 1.98, -12.801], [-10.59, -0.98, -12.566], [-3.062, 5.922, -12.492], [-9.268, 2.72, -12.366], [-0.928, 0.229, -12.208], [-6.207, 3.012, -12.112], [-8.366, 0.228, -11.663], [-1.873, 3.877, -11.429], [-6.504, 3.7, -9.513], [-0.139, 0.043, -9.397], [-4.387, 0.014, -9.58], [-8.61, 0.008, -9.095], [-2.217, 3.796, -8.92], [-10.839, -1.278, -8.39], [-6.324, -1.301, -8.434], [-8.74, 2.614, -8.457], [-2.349, 6.452, -8.371], [-4.464, 2.339, -8.41], [-10.865, -1.255, -5.757], [-6.519, -1.255, -5.757], [-8.692, 2.509, -5.757], [-2.173, 6.273, -5.757], [-4.346, 2.509, -5.757], [-8.692, 0.0, -4.877], [-4.346, 0.0, -4.877], [-6.519, 3.764, -4.877], [0.0, 0.0, -4.877], [-2.173, 3.764, -4.877], [-8.692, 0.0, -2.212], [-4.346, 0.0, -2.212], [-6.519, 3.764, -2.212], [0.0, 0.0, -2.212], [-2.173, 3.764, -2.212], [-10.865, -1.255, -1.332], [-6.519, -1.255, -1.332], [-8.692, 2.509, -1.332], [-2.173, 6.273, -1.332], [-4.346, 2.509, -1.332], [-10.865, -1.255, 1.332], [-6.519, -1.255, 1.332], [-8.692, 2.509, 1.332], [-2.173, 6.273, 1.332], [-4.346, 2.509, 1.332], [-8.692, 0.0, 2.212], [-4.346, 0.0, 2.212], [-6.519, 3.764, 2.212], [0.0, 0.0, 2.212], [-2.173, 3.764, 2.212], [-8.692, 0.0, 4.877], [-4.346, 0.0, 4.877], [-6.519, 3.764, 4.877], [0.0, 0.0, 4.877], [-2.173, 3.764, 4.877], [-10.865, -1.255, 5.757], [-6.519, -1.255, 5.757], [-8.692, 2.509, 5.757], [-2.173, 6.273, 5.757], [-4.346, 2.509, 5.757], [-10.868, -1.093, 8.364], [-6.546, -1.309, 8.531], [-8.59, 2.567, 8.406], [-2.061, 6.221, 8.609], [-4.603, 2.463, 8.427], [-10.671, -3.575, 9.08], [-2.351, 3.498, 9.156], [-4.332, -0.023, 9.225], [-8.654, 0.07, 9.324], [-6.615, 3.818, 9.719], [-1.457, 5.86, 11.575], [-9.431, 0.902, 11.743], [-10.747, -3.09, 11.72], [-2.754, 3.33, 11.79], [-4.302, -0.522, 11.92], [-6.793, 3.488, 12.384], [-6.598, 0.554, 13.319], [-4.484, 4.649, 13.647], [-9.405, 3.063, 13.77], [-1.126, 2.089, 13.844], [-2.706, -0.545, 13.91], [-9.392, -0.172, 13.969], [-7.423, -2.206, 14.004], [-0.773, 5.022, 14.122], [-4.037, 1.757, 14.226], [-9.698, -2.185, 15.771], [-6.118, 1.619, 15.973], [-0.764, 7.307, 15.785], [-2.469, 5.332, 16.127], [-7.735, -0.446, 16.045], [-4.309, 3.458, 16.228], [-6.968, 4.355, 16.66], [-3.444, 0.562, 16.698], [-10.523, 0.629, 16.65], [-0.643, 1.593, 17.828], [-7.947, 1.512, 17.922], [-4.227, 5.388, 18.101], [-9.726, 3.435, 17.745], [-6.016, -0.225, 18.071], [-2.422, 3.492, 18.107], [-8.785, -1.292, 18.835], [-5.167, 2.527, 18.944], [-1.522, 6.31, 18.844], [-9.79, 1.656, 19.851], [-6.096, 5.361, 19.938], [-2.385, 1.486, 19.914], [-0.527, 3.337, 19.931], [-7.913, 3.485, 19.782], [-4.273, -0.298, 20.095], [-6.989, 0.653, 20.889], [-3.334, 4.419, 20.911], [-10.598, -3.153, 20.918], [-0.728, 5.266, 21.854], [-7.94, -2.222, 21.828], [-4.181, 1.676, 21.942], [-9.592, -0.173, 21.854], [-6.102, 3.445, 21.831], [-2.45, -0.287, 22.047], [-8.732, 2.554, 22.95], [-5.146, -1.237, 22.944], [-1.553, 2.528, 22.946], [-9.754, -2.076, 23.749], [-6.068, 1.629, 23.86], [-2.37, 5.36, 24.02], [-0.466, 7.123, 23.804], [-7.773, -0.361, 23.776], [-4.313, 3.605, 23.871]]}, "structure_relaxed_in_r2scan": {"lattice_angstrom": [[0.0, 7.528, 0.0], [-10.865, -3.764, 0.0], [0.213, 3.193, 42.616]], "species": ["Er", "Er", "Er", "Pt", "Pt", "Pt", "Pt", "Pt", "Pt", "Er", "Pt", "Pt", "Pt", "Pt", "Pt", "Er", "Cd", "Cd", "Er", "Se", "Se", "Se", "Se", "Se", "Er", "Cd", "Cd", "Cd", "Se", "Se", "Se", "Se", "Se", "Cd", "Cd", "Cd", "Cd", "Cd", "Se", "Se", "Se", "Se", "Se", "Cd", "Cd", "Cd", "Cd", "Cd", "Se", "Se", "Se", "Se", "Se", "Cd", "Cd", "Cd", "Cd", "Cd", "Se", "Se", "Se", "Se", "Se", "Cd", "Cd", "Cd", "Cd", "Cd", "Se", "Se", "Se", "Se", "Se", "Cd", "Cd", "Cd", "Cd", "Cd", "Se", "Se", "Se", "Se", "Se", "Cd", "Cd", "Cd", "Cd", "Cd", "Er", "Se", "Se", "Se", "Se", "Se", "Er", "Er", "Er", "Er", "Pt", "Pt", "Pt", "Pt", "Pt", "Pt", "Pt", "Pt", "Pt", "Pt", "Pt", "Er", "Er", "Er", "Pt", "Pt", "Pt", "Pt", "Pt", "Pt", "Er", "Er", "Er", "Pt", "Pt", "Pt", "Pt", "Pt", "Pt", "Er", "Er", "Er", "Pt", "Pt", "Pt", "Pt", "Pt", "Pt", "Er", "Er", "Er", "Pt", "Pt", "Pt", "Pt", "Pt", "Pt"], "cartesian_positions_angstrom": [[-10.691, -2.647, -17.694], [-3.681, 5.102, -17.642], [-7.054, 1.268, -17.397], [-0.989, 5.799, -17.116], [-9.642, 0.523, -16.999], [-8.233, -1.667, -16.993], [-6.261, 4.089, -16.879], [-4.423, 2.259, -16.698], [-2.762, 0.182, -16.798], [-1.95, 2.861, -15.444], [-0.531, 0.181, -15.142], [-7.796, 0.104, -14.937], [-10.111, -1.299, -14.97], [-2.408, 5.734, -14.896], [-6.318, 2.304, -14.696], [-8.183, 4.286, -14.567], [-4.669, 4.364, -14.537], [-10.362, 1.471, -14.522], [-4.528, 0.179, -14.439], [-6.609, -1.313, -13.132], [-3.113, 2.006, -12.96], [-10.586, -0.882, -12.486], [-2.974, 6.052, -12.453], [-9.248, 2.766, -12.404], [-0.828, 0.313, -12.344], [-6.245, 3.09, -12.066], [-8.287, 0.282, -11.764], [-1.952, 3.896, -11.441], [-6.525, 3.75, -9.45], [-0.143, 0.071, -9.464], [-4.398, 0.04, -9.537], [-8.612, 0.047, -9.16], [-2.228, 3.811, -8.905], [-10.83, -1.263, -8.431], [-6.363, -1.258, -8.443], [-8.774, 2.634, -8.484], [-2.324, 6.467, -8.409], [-4.473, 2.38, -8.415], [-10.865, -1.255, -5.757], [-6.519, -1.255, -5.757], [-8.692, 2.509, -5.757], [-2.173, 6.273, -5.757], [-4.346, 2.509, -5.757], [-8.692, 0.0, -4.877], [-4.346, 0.0, -4.877], [-6.519, 3.764, -4.877], [0.0, 0.0, -4.877], [-2.173, 3.764, -4.877], [-8.692, 0.0, -2.212], [-4.346, 0.0, -2.212], [-6.519, 3.764, -2.212], [0.0, 0.0, -2.212], [-2.173, 3.764, -2.212], [-10.865, -1.255, -1.332], [-6.519, -1.255, -1.332], [-8.692, 2.509, -1.332], [-2.173, 6.273, -1.332], [-4.346, 2.509, -1.332], [-10.865, -1.255, 1.332], [-6.519, -1.255, 1.332], [-8.692, 2.509, 1.332], [-2.173, 6.273, 1.332], [-4.346, 2.509, 1.332], [-8.692, 0.0, 2.212], [-4.346, 0.0, 2.212], [-6.519, 3.764, 2.212], [0.0, 0.0, 2.212], [-2.173, 3.764, 2.212], [-8.692, 0.0, 4.877], [-4.346, 0.0, 4.877], [-6.519, 3.764, 4.877], [0.0, 0.0, 4.877], [-2.173, 3.764, 4.877], [-10.865, -1.255, 5.757], [-6.519, -1.255, 5.757], [-8.692, 2.509, 5.757], [-2.173, 6.273, 5.757], [-4.346, 2.509, 5.757], [-10.858, -1.124, 8.359], [-6.57, -1.303, 8.534], [-8.595, 2.538, 8.402], [-2.078, 6.224, 8.621], [-4.564, 2.462, 8.419], [-10.668, -3.608, 9.124], [-2.315, 3.511, 9.21], [-4.359, -0.02, 9.299], [-8.678, 0.057, 9.417], [-6.6, 3.796, 9.704], [-1.529, 5.909, 11.626], [-9.616, 0.966, 11.756], [-10.767, -3.066, 11.749], [-2.748, 3.373, 11.823], [-4.424, -0.535, 11.972], [-6.783, 3.404, 12.366], [-6.574, 0.606, 13.508], [-4.523, 4.618, 13.675], [-9.397, 3.111, 13.784], [-1.116, 2.075, 13.86], [-2.737, -0.579, 13.881], [-9.357, -0.173, 13.934], [-7.389, -2.244, 14.016], [-0.742, 5.017, 14.086], [-3.984, 1.75, 14.241], [-9.67, -2.183, 15.695], [-6.129, 1.655, 16.007], [-0.787, 7.339, 15.673], [-2.412, 5.318, 16.091], [-7.695, -0.478, 16.042], [-4.304, 3.479, 16.224], [-6.972, 4.336, 16.653], [-3.397, 0.581, 16.663], [-10.491, 0.586, 16.599], [-0.579, 1.584, 17.761], [-7.988, 1.404, 17.932], [-4.163, 5.424, 18.058], [-9.726, 3.363, 17.578], [-5.932, -0.178, 18.038], [-2.386, 3.489, 18.074], [-8.802, -1.33, 18.817], [-5.153, 2.516, 18.909], [-1.489, 6.317, 18.761], [-9.871, 1.698, 19.791], [-6.108, 5.329, 19.806], [-2.383, 1.407, 19.802], [-0.494, 3.243, 19.917], [-7.962, 3.489, 19.648], [-4.281, -0.35, 20.154], [-6.99, 0.656, 20.806], [-3.344, 4.421, 20.798], [-10.616, -3.186, 20.924], [-0.827, 5.234, 21.743], [-7.967, -2.195, 21.699], [-4.16, 1.736, 21.862], [-9.556, -0.066, 21.809], [-6.151, 3.416, 21.696], [-2.445, -0.24, 22.093], [-8.665, 2.578, 22.898], [-5.164, -1.253, 22.831], [-1.564, 2.575, 22.856], [-9.786, -2.033, 23.608], [-6.055, 1.676, 23.793], [-2.326, 5.383, 24.034], [-0.349, 7.053, 23.708], [-7.712, -0.371, 23.687], [-4.314, 3.702, 23.726]]}}], "notes_on_the_results": {"notes": ["in cell 1 the two interfaces together are rich in the semiconductor's anions, as the search could choose among a face's endings and add atoms; a real contact with fewer to draw on could have another barrier", "at electron barriers under 0.16 eV the Fermi level is inside r²SCAN's own conduction band, whose electrons may hold the barrier up", "in its cell the two crystals have mixed, so the interface isn't abrupt: the barrier there is that of the mixed layer found, and not of the contact's own crystal and face, and the interface energy includes the heat of that reaction, as far as this thin cell and short search let it go", "the search could add or remove atoms at the chemical potentials given, as if from a reservoir, and the interface energy includes what that gained; had the two crystals been their only source, with pure elements left over, the same cells would give 0.74 J/m², or less if those elements reacted in turn", "the calculated gap is 0.2 to 0.4 eV narrower than the measured one"]}, "run_times": ["structure search with the learned potential PET-MAD, 2 runs (124 to 145 atoms): 685 to 742 s each on 16 vCPUs (Intel Xeon).", "r²SCAN relaxation in our DFT code (145 atoms): 582 s on 16 vCPUs (Intel Xeon).", "r²SCAN single point in our DFT code (145 atoms): 754 s on 60 vCPUs (Intel Xeon)."]}